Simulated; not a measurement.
{"formula": "TaRuP", "space_group": "P-62m", "property": "magnetic ground state among collinear orders", "method": {"name": "r²SCAN", "program": "dft", "known_error": "On metals with no moment on V to Ni or in an f shell in our tests, it told rightly whether a magnet has a net moment or is an antiferromagnet in 4 of 7, gave moments to 7 of 18 that have no magnetic order, and made weak magnets' moments several times too large. Its competing phases and elements may have used any of our builds. Put on one zero, their energies agreed within 0.13 meV per atom in nine of ten, but about one magnetic run in fifty ended in another state."}, "notes": ["The moments are spins alone, and a site's is that within a sphere whose radius is about 0.4 of its atom's shortest bond.", "The values with spin–orbit coupling rest on a further run, with no atom moved and the spins started along c. All the others leave it out.", "The polarisation is averaged over about 0.1 eV."], "caution": "Some of these results are doubtful; see the notes after them.", "structure": {"cell": {"a": 6.235, "c": 3.756}, "sites": [["Ta", "3f", 0.4095, 0, 0], ["Ru", "3g", 0.7437, 0, 0.5], ["P", "1a", 0, 0, 0], ["P", "2d", "1/3", "2/3", 0.5]], "relaxed_in": "r²SCAN", "starting_structure": "a calculated one from the Open Quantum Materials Database"}, "values": {"magnetic_order": "ferromagnetic", "kind_of_order_is_decided_in_this_method": false, "net_moment_μB_per_formula_unit": 0.28, "magnetisation_T": 0.077, "site_moments_μB": {"Ta": 0.08, "Ru": 0.13}, "spin_polarisation_at_fermi_level_percent": 3, "with_spin_orbit": {"net_spin_moment_μB_per_formula_unit": 0.22}, "without_it_on_the_same_k_points": {"net_spin_moment_μB_per_formula_unit": 0.26}, "list_of_orders": [{"order": "parallel spins", "energy_meV_per_magnetic_atom": 0}, {"order": "no moments", "energy_meV_per_magnetic_atom": 2.8}]}, "ground_state": {"method": "r²SCAN", "program": "dft", "energy_above_hull_meV_per_atom": 92}, "notes_on_the_results": {"notes": ["By their coarse meshes of k-points, the list's energies can be several meV off.", "The crystal lies 92 meV per atom above another structure of this formula, one from the Materials Project in space group Pnma.", "The magnetic order is undecided, since the lowest states are too close to rank with confidence. The values are for one of them. DFT often gives a metal weak moments that the real one lacks, so this one's may not be real.", "No state is clearly lower than this one, of those found from seven collinear starts. The list's distances and energies, per Ta or Ru atom, are from rougher runs with fewer k-points, on the structure relaxed from parallel spins. With the two compared states relaxed and with the full k-points, the best other state lies 1.9 meV per Ta or Ru atom higher. One rougher run, whose opposed spins are slight within the atomic spheres, ended 2.2 meV per Ta or Ru atom above parallel spins, and isn't counted among the other states."]}}